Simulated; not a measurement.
{"formula": "Ca2YRuO6", "space_group": "P2_1/c", "property": "relaxed structure and formation energy", "method": {"name": "r²SCAN", "program": "dft", "known_error": "On oxides and halides in our tests, it missed measured formation enthalpies by 0.07 eV per atom and volumes by 1% on average. Its competing phases and elements may have used any of our builds. Put on one zero, their energies agreed within 0.13 meV per atom in nine of ten, but about one magnetic run in fifty ended in another state."}, "notes": ["A learned potential took the relaxation's first steps, and DFT finished it. No distortion of lower symmetry was looked for, except any that an order of spins or orbitals brings, so the crystal may be unstable against one.", "The hull is built from a list of measured and predicted phases of these elements, in the same method. Most of those were relaxed by a learned potential and then loosely by DFT, which in a few left the potential's cell as it was.", "In our tests the cohesive energies of 22 transition metals missed by 0.4 eV per atom on average, and a compound carries its elements' errors in proportion.", "A label such as O1 counts that element's sites, in the structure's order.", "The formation energy is relative to fcc Ca, hcp Y (ferromagnetic in r²SCAN, unlike the real metal; the moments lower that metal by about 40 meV per Y atom), hcp Ru and O₂ molecules.", "Its gap is called direct or indirect in the zone of the magnetic cell, which is twice as large as the crystal's primitive cell and folds its bands.", "The calculation leaves out spin–orbit coupling, which is strong on Ru, and can change or remove the moments, and with them the order and any gap.", "r²SCAN can choose the wrong magnetic order, or give one to a crystal that really has none."], "caution": "Some of these results are doubtful; see the notes after them.", "structure": {"cell": {"a": 5.54, "b": 5.765, "c": 9.664, "beta": 124.46}, "sites": [["Ca", "4e", 0.2653, 0.0569, 0.7486], ["Y", "2a", 0, 0, 0], ["Ru", "2d", 0.5, 0, 0.5], ["O", "4e", 0.159, 0.0442, 0.2686], ["O", "4e", 0.269, 0.6851, 0.0539], ["O", "4e", 0.3838, 0.2178, 0.0624]], "relaxed_in": "r²SCAN", "before_relaxation": {"source": "a calculated one from the Alexandria database", "space_group": "P2_1/c", "cell": {"a": 5.599, "b": 5.824, "c": 9.767, "beta": 124.41}, "sites": [["Ca", "4e", 0.2653, 0.0563, 0.7487], ["Y", "2a", 0, 0, 0], ["Ru", "2d", 0.5, 0, 0.5], ["O", "4e", 0.1568, 0.0454, 0.268], ["O", "4e", 0.2692, 0.6854, 0.055], ["O", "4e", 0.3844, 0.2165, 0.0632]]}}, "values": {"formation_energy_eV_per_atom": -2.73, "energy_above_hull_meV_per_atom": 8, "cohesive_energy_eV_per_atom": 5.89, "band_gap_eV": 1.17, "gap_is_direct": true, "least_direct_gap_eV": 1.17, "density_g_per_cm3": 4.78, "volume_Å3_per_atom": 12.72, "magnetic_order": "antiferromagnetic", "kind_of_order_is_decided_in_this_method": true, "net_moment_μB_per_formula_unit": 0.0, "dimensions_of_bonding": 3, "is_polar": false, "nearest_neighbours_Å": {"Ru–O": 1.95, "Y–O": 2.22, "Ca–O": 2.33}, "neighbours": {"Ca": "8 O at 2.33 to 2.87 Å [1 more O at 3.34 Å]", "Y": "6 O (2 at 2.22, 2 at 2.23 and 2 at 2.24 Å) [YO₆ octahedron, angles 86 to 94°]", "Ru": "6 O (2 at 1.95, 2 at 1.96 and 2 at 1.97 Å) [RuO₆ octahedron]", "O1": "1 Ru at 1.96 Å, 1 Y at 2.23 Å and 2 Ca at 2.33 and 2.41 Å", "O2": "1 Ru at 1.95 Å, 1 Y at 2.22 Å and 3 Ca (1 at 2.35, 1 at 2.63 and 1 at 2.84 Å)", "O3": "1 Ru at 1.97 Å, 1 Y at 2.24 Å and 3 Ca (1 at 2.37, 1 at 2.59 and 1 at 2.87 Å)"}, "shortest_distances_of_other_pairs_Å": {"Ca–Y": 3.23, "Ca–Ru": 3.25, "Ca–Ca": 3.87, "Y–Ru": 3.98}, "lowest_mixture_of_other_formulas": [{"formula": "Ca4Ru2O9", "space_group": "P2_1/c", "share_of_atoms": 0.75, "formation_energy_eV_per_atom": -2.36, "structure_is_by_analogy": true}, {"formula": "Y2O3", "space_group": "Ia-3", "share_of_atoms": 0.25, "formation_energy_eV_per_atom": -3.871, "structure_is_from": "the Materials Project"}], "energy_above_that_mixture_meV_per_atom": 8}, "notes_on_the_results": {"notes": ["Through its 8 O, Ca shares faces with 1 Y and 1 Ru, edges with 4 Ca, 2 Y and 2 Ru, and corners with 6 Ca, 1 Y and 1 Ru. Through its 6 O, Y shares faces with 2 Ca, edges with 4 Ca, and corners with 2 Ca and 6 Ru. Through its 6 O, Ru shares faces with 2 Ca, edges with 4 Ca, and corners with 2 Ca and 6 Y.", "Another structure of this formula, one built by analogy with a form of Ca₂NdRuO₆, in space group Pc, lies 5 meV per atom above the crystal, which counts as a tie, and has nearly the same volume.", "Without a U, the gap in r²SCAN of a compound with moments on an open d shell can be several times too narrow."]}, "run_times": {"relaxation_and_ground_state": ["The learned potential PET-MAD, first guess at the structure, which DFT may not use (20 atoms): 9 s on 4 vCPUs (Intel Xeon).", "r²SCAN single point, 5 runs (20 atoms): from 9 s (36 k-points, light settings) to 26 s (32 k-points, spin-polarised, light settings) on 4 vCPUs (AMD EPYC), summing to 82 s.", "r²SCAN single point, 9 runs (spin-polarised): from 10 s (20 atoms, 36 k-points, light settings) to 62 s (40 atoms, 96 k-points) on 16 vCPUs (AMD EPYC), summing to 3.0 min.", "r²SCAN relaxation (20 atoms, 36 k-points, spin-polarised, 5 steps): 10 s on 16 vCPUs (AMD EPYC).", "r²SCAN single point with band energies, 2 runs (40 atoms, 96 k-points, spin-polarised): 99 s (bands at 34 k-points) and 2.4 min (bands at 93 k-points) on 16 vCPUs (AMD EPYC).", "Together these used 2.0 vCPU-hours."]}}